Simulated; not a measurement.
{"material": "amorphous C₆₂Si₂₀N₁₀H₈ at 2.224 g/cm³", "family": "covalent amorphous films", "design": {"base": "C", "second": "N", "second_percent": 10, "third": "H", "third_percent": 8, "fourth": "Si", "fourth_percent": 20, "packing": 76}, "nominal_atomic_percent": {"C": 62.0, "H": 8.0, "N": 10.0, "Si": 20.0}, "method": "One cell of this glass, which learned potentials quenched from the melt and DFT then relaxed. One cell's values scatter about the glass's. Springs hindered gas molecules from forming while it was hot, and where there is Si they also hinder any O from bonding to C or H. The density is an input. So fast a quench leaves far more dangling bonds than a real film has, and the composition may really crystallise or unmix. VASP then calculated the cells in r²SCAN+rVV10 at one k-point, without spin. A cell counts as relaxed if no force is over 0.15 eV/Å. A learned potential proposes how the ions follow a strain or a field, and directions in which it slides are pinned. That can leave one cell's modulus a fifth too high. The moduli are Voigt's averages, an upper bound. Neighbours are counted within 0.4 Å of the sum of their covalent radii but not across four-membered rings, and their means are over the atoms other than hydrogen. The mean bond length averages each kind of bond's median, and leaves out bonds to hydrogen. The formation energy is from the elements' crystals and molecules, whose runs had their own cutoff and k-meshes, with no correction. The electrons' responses are plain r²SCAN's. The spectrum is of independent electrons on a finer mesh, with the empty bands raised by HSE06's shift. The index is at 633 nm, from ε∞ in a finite field, with that spectrum's dispersion. A defect's absorption can pull a cell's index below √ε∞.", "check_against_measurements": {"summary": "Against measurements on deposited films, at their measured densities, this method's mean error, and its root-mean-square error in a change, were: Young's modulus 15% high and 31% (9 cases, and 4 with no value); index 31% high and 76% (10 cases, and 7 with no value); dielectric constant κ 4% low and 23% (13 cases, and 1 with no value). Over amorphous materials of all sorts, they were 1% high and 2% for 50 bond lengths, and 1% high and 13% for 53 coordination numbers. The index did no better than predicting no change. No formation energy or thermal conductivity was compared.", "properties": {"Young's modulus": {"bar": "missed, with an error in a change of 31%, against a bar of 22% and 143% for predicting no change", "least_change_taken_as_resolved": "37%"}, "dielectric constant κ": {"bar": "missed, with an error in a change of 23%, against a bar of 15% and 40% for predicting no change", "least_change_taken_as_resolved": "27%"}, "mean bond length": {"bar": "missed, with an error in a change of 2.7% among films, against a bar of 2% and 22% for predicting no change", "least_change_taken_as_resolved": "4%"}, "mean coordination number": {"bar": "missed, with an error in a change of 13% (15% among films), against a bar of 10% and 69% for predicting no change", "least_change_taken_as_resolved": "17%"}}, "failed": {"refractive index": "an error in a change of 76%, against a bar of 3.5% and 18% for predicting no change"}}, "atoms_in_the_cell": {"C": 68, "H": 9, "N": 11, "Si": 22}, "density_g_per_cm3": 2.224, "youngs_modulus_gpa": 184.486, "mean_coordination": 3.376, "mean_bond_length_angstrom": 1.656, "formation_energy_ev_per_atom": 0.173, "pressure_gpa": -1.904, "bulk_modulus_gpa": 116.357, "shear_modulus_gpa": 74.645, "hse06_gap_between_levels_at_gamma_ev": 0.395, "failures": ["It gave no response to a field. Its gap in r²SCAN is under 0.25 eV, which is too narrow for a finite field."], "structure_from_the_learned_potential": {"cubic_cell_side_angstrom": 10.606, "positions_angstrom": {"C": [[2.58, 10.127, 2.087], [10.321, 1.34, 0.804], [3.648, 5.3, 6.355], [1.303, 3.561, 9.461], [8.977, 6.365, 8.729], [2.781, 6.281, 6.881], [2.716, 5.274, 2.881], [9.592, 6.688, 5.051], [6.289, 6.651, 1.303], [4.412, 3.594, 3.059], [4.97, 2.518, 5.012], [4.335, 3.662, 4.5], [0.918, 8.773, 7.195], [0.441, 1.317, 4.222], [10.17, 10.5, 0.292], [8.253, 6.828, 4.583], [4.035, 2.22, 8.185], [1.005, 1.242, 1.649], [9.026, 9.736, 0.142], [0.889, 9.881, 0.224], [6.897, 1.46, 7.599], [2.473, 5.333, 4.26], [6.685, 7.021, 2.652], [4.607, 1.793, 1.3], [9.078, 8.432, 10.299], [4.946, 7.599, 9.548], [6.877, 3.943, 9.425], [5.363, 7.425, 0.522], [2.234, 8.989, 7.911], [0.451, 5.397, 1.845], [1.21, 1.041, 3.157], [9.837, 7.044, 6.39], [3.496, 4.752, 5.082], [4.844, 4.403, 0.023], [1.287, 4.459, 10.497], [1.859, 5.529, 1.821], [1.601, 10.547, 1.19], [2.446, 0.257, 3.235], [3.835, 4.613, 2.297], [6.036, 7.989, 3.43], [6.306, 8.135, 4.768], [1.595, 6.585, 6.164], [2.82, 0.202, 5.639], [1.364, 6.055, 4.838], [0.575, 7.504, 6.712], [6.991, 5.47, 0.856], [9.379, 10.171, 7.03], [8.327, 5.234, 1.289], [2.397, 5.069, 0.607], [0.113, 10.023, 6.841], [4.15, 0.7, 8.456], [8.832, 5.865, 2.464], [7.496, 7.278, 6.886], [6.26, 4.56, 0.016], [0.063, 4.695, 0.727], [10.207, 5.828, 2.883], [7.304, 7.393, 5.46], [3.307, 0.096, 4.366], [4.81, 2.329, 2.652], [5.36, 9.31, 7.1], [9.071, 7.368, 9.666], [3.778, 4.697, 0.873], [0.046, 6.252, 4.186], [5.286, 1.581, 3.822], [8.757, 6.904, 7.335], [7.889, 6.546, 3.243], [9.223, 4.264, 0.548], [4.77, 10.588, 4.033]], "H": [[10.065, 4.514, 6.826], [2.148, 6.784, 9.599], [8.875, 9.363, 7.562], [5.452, 1.941, 0.63], [10.005, 3.787, 3.956], [3.742, 2.253, 0.83], [3.09, 9.187, 1.985], [4.407, 0.731, 1.34], [1.719, 2.047, 1.397]], "N": [[7.744, 1.642, 0.112], [1.074, 2.423, 6.778], [8.356, 2.077, 2.933], [6.784, 10.489, 2.089], [3.637, 10.545, 9.712], [4.896, 8.65, 1.09], [9.026, 2.303, 5.826], [6.299, 10.137, 9.837], [1.347, 1.1, 8.942], [7.336, 0.226, 5.005], [9.318, 2.836, 8.652]], "Si": [[7.404, 10.593, 0.451], [5.441, 2.606, 6.789], [5.901, 0.084, 8.256], [8.201, 0.879, 6.351], [4.893, 3.777, 8.938], [5.922, 9.789, 5.368], [8.671, 4.606, 9.328], [5.453, 9.456, 2.558], [7.084, 0.989, 3.428], [1.959, 10.171, 9.367], [4.805, 9.37, 10.149], [3.59, 10.066, 7.106], [2.152, 2.508, 8.205], [5.261, 5.083, 7.181], [10.08, 3.063, 6.977], [9.583, 2.411, 4.176], [5.83, 7.465, 7.805], [8.842, 2.38, 1.24], [1.097, 0.845, 5.904], [7.617, 2.3, 9.113], [3.01, 7.297, 8.532], [0.186, 2.139, 9.684]]}}, "structure_relaxed_by_dft": {"cubic_cell_side_angstrom": 10.606, "positions_angstrom": {"C": [[2.584, 10.159, 2.085], [10.332, 1.394, 0.785], [3.655, 5.289, 6.375], [1.299, 3.596, 9.414], [8.972, 6.366, 8.724], [2.797, 6.294, 6.887], [2.699, 5.227, 2.904], [9.581, 6.678, 5.054], [6.299, 6.665, 1.287], [4.377, 3.535, 3.091], [4.996, 2.473, 5.023], [4.312, 3.605, 4.533], [0.911, 8.763, 7.192], [0.412, 1.315, 4.216], [10.171, 10.55, 0.288], [8.243, 6.806, 4.589], [4.046, 2.23, 8.16], [1.013, 1.285, 1.649], [9.047, 9.787, 0.118], [0.903, 9.928, 0.206], [6.897, 1.466, 7.589], [2.458, 5.285, 4.286], [6.675, 7.017, 2.646], [4.582, 1.754, 1.313], [9.14, 8.483, 10.218], [4.945, 7.605, 9.537], [6.883, 3.943, 9.418], [5.383, 7.434, 0.498], [2.233, 8.979, 7.907], [0.457, 5.396, 1.851], [1.202, 1.072, 3.159], [9.83, 7.051, 6.394], [3.481, 4.702, 5.12], [4.861, 4.373, 0.051], [1.292, 4.465, 10.489], [1.864, 5.521, 1.832], [1.597, 10.575, 1.195], [2.449, 0.285, 3.235], [3.83, 4.578, 2.33], [6.019, 7.974, 3.429], [6.292, 8.113, 4.77], [1.594, 6.572, 6.184], [2.809, 0.189, 5.645], [1.356, 6.023, 4.859], [0.571, 7.484, 6.722], [6.994, 5.482, 0.85], [9.368, 10.19, 7.06], [8.337, 5.265, 1.275], [2.407, 5.05, 0.624], [0.098, 10.008, 6.842], [4.16, 0.705, 8.444], [8.838, 5.898, 2.444], [7.497, 7.3, 6.885], [6.263, 4.559, 0.023], [0.072, 4.695, 0.724], [10.213, 5.852, 2.882], [7.294, 7.392, 5.46], [3.301, 0.102, 4.375], [4.748, 2.273, 2.675], [5.355, 9.274, 7.112], [9.126, 7.383, 9.654], [3.781, 4.652, 0.912], [0.045, 6.246, 4.189], [5.281, 1.526, 3.842], [8.751, 6.926, 7.339], [7.879, 6.544, 3.24], [9.228, 4.299, 0.523], [4.771, 10.587, 4.045]], "H": [[10.075, 4.539, 6.807], [2.144, 6.78, 9.605], [8.864, 9.42, 7.656], [5.445, 1.92, 0.66], [10.031, 3.817, 3.963], [3.725, 2.222, 0.817], [3.119, 9.229, 1.977], [4.383, 0.685, 1.326], [1.738, 2.073, 1.382]], "N": [[7.722, 1.656, 0.114], [1.069, 2.42, 6.751], [8.348, 2.1, 2.929], [6.799, 10.479, 2.086], [3.649, 10.546, 9.696], [4.873, 8.645, 1.087], [9.01, 2.322, 5.817], [6.315, 10.13, 9.833], [1.36, 1.121, 8.929], [7.333, 0.213, 5.007], [9.325, 2.799, 8.634]], "Si": [[7.418, 10.597, 0.452], [5.463, 2.607, 6.793], [5.914, 0.075, 8.252], [8.203, 0.882, 6.347], [4.9, 3.753, 8.982], [5.923, 9.768, 5.371], [8.671, 4.633, 9.312], [5.462, 9.448, 2.561], [7.086, 0.994, 3.424], [1.964, 10.18, 9.342], [4.81, 9.369, 10.145], [3.599, 10.051, 7.12], [2.157, 2.533, 8.173], [5.259, 5.075, 7.235], [10.076, 3.08, 6.958], [9.568, 2.441, 4.167], [5.859, 7.443, 7.816], [8.83, 2.413, 1.223], [1.07, 0.833, 5.902], [7.621, 2.302, 9.111], [3.01, 7.299, 8.527], [0.181, 2.169, 9.658]]}}, "run_times": ["melt and quenches on learned NEPs in LAMMPS, and an anneal on PET-MAD-S 1.6, 6 runs (103 to 110 atoms): 3,496 to 7,760 s each on 4 vCPUs (AMD EPYC, Intel Xeon).", "r²SCAN+rVV10 relaxation in VASP, 4 runs (103 to 110 atoms): 227 to 835 s each on 16 vCPUs (AMD EPYC, Intel Xeon).", "a step, with no result, 3 runs: 49 to 2,294 s each on 16 vCPUs (AMD EPYC, Intel Xeon).", "r²SCAN+rVV10 elastic constants in VASP, 4 runs (103 to 110 atoms): 480 to 1,281 s each on 16 vCPUs (AMD EPYC, Intel Xeon).", "HSE06 levels in VASP, 3 runs (103 to 110 atoms): 98 to 148 s each on 16 vCPUs (AMD EPYC).", "r²SCAN optical spectrum in VASP, 3 runs (103 to 110 atoms): 358 to 682 s each on 16 vCPUs (AMD EPYC, Intel Xeon)."]}